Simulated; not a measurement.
{"formula": "HgCdSe2", "space_group": "Cm", "property": "dielectric response", "method": {"name": "r²SCAN perturbation theory for the field, and r²SCAN+rVV10 finite displacements for the vibrations, at 0 K", "program": "dft", "known_error": "In our tests against measurements, in r²SCAN, electronic permittivities were typically 5% off (81 crystals)."}, "notes": ["The remaining notes are on the crystal's structure and ground state.", "The ground state's two gaps alone don't show whether spin–orbit coupling has inverted the bands."], "caution": "Some of these results are doubtful; see the notes after them.", "structure": {"cell": {"a": 16.008, "b": 4.331, "c": 7.487, "beta": 117.76}, "sites": [["Hg", "2a", 0, 0, 0], ["Hg", "2a", 0.249, 0, 0.5837], ["Cd", "2a", 0.4988, 0, 0.4993], ["Cd", "2a", 0.7498, 0, 0.0858], ["Se", "2a", 0.0607, 0, 0.3967], ["Se", "2a", 0.312, 0, 0.3114], ["Se", "2a", 0.563, 0, 0.8946], ["Se", "2a", 0.8118, 0, 0.8143]], "relaxed_in": "r²SCAN+rVV10", "starting_structure": "a calculated one from the Alexandria database"}, "values": {"static_permittivity": null, "electronic_permittivity": null, "ionic_permittivity": null, "refractive_index": null, "principal_refractive_indices": null, "birefringence": null, "reflectance_below_the_gap": null, "electronic_polarisability_Å3_per_formula_unit": null, "static_permittivity_tensor": null, "electronic_permittivity_tensor": null, "born_charges_e": null, "infrared_active_frequencies_cm-1": null, "permittivity_that_each_adds": null, "other_optical_frequencies_cm-1": null, "highest_polar_longitudinal_frequency_cm-1": null}, "ground_state": {"method": "r²SCAN+rVV10", "program": "dft", "energy_above_hull_meV_per_atom": 19, "magnetic_order": "none"}, "notes_on_the_results": {"notes": ["The numbers that follow are only as calculated, and are too unsure to count as results. In r²SCAN+rVV10 the least direct gap is only 0.17 eV, under our limit of 0.3 eV, below which the response to a field may not be converged.", "Electronic permittivity ε∞, with the ions held: 9.89 along b, and from 9.37 to 9.65 in the plane of a and c, with a mean of 9.64. Well below the gap and above the vibrations, the mean gives a refractive index of 3.104, and the birefringence is 0.083. The least direct gap is only 0.17 eV in r²SCAN+rVV10, whose gaps are usually too narrow, so the electronic permittivity and the figures that grow with it may be too large. In our tests r²SCAN's ε∞ was 7% above measurement in GaAs, but 29% in Cu₂O, whose band edge has d states.", "Born charges in e, as means over directions, with their range over an element's sites: Hg +2.81, Cd +2.29 to +2.30, Se −2.67 to −2.43.", "Static permittivity, with the ions free and the cell held: 16.5 along b, and from 14.5 to 17.2 in the plane of a and c, with a mean of 16.1. Of the 6.44 that the ions add to the mean permittivity, 1.61 comes from the vibration at 139 cm⁻¹ (kinetic energy 73% Se and 18% Hg), 1.39 from that at 141 cm⁻¹ (75% Se and 19% Hg) and 1.31 from that at 151 cm⁻¹ (61% Se and 36% Cd). The lowest vibration that adds 0.1 or more is at 24 cm⁻¹ (40% Hg, 37% Cd and 23% Se), and adds 0.69. The polar vibrations' mean frequency, weighted by what each adds and taken over inverse squares, is 52 cm⁻¹. That leaves out those under 24 cm⁻¹, which together add only 0.06.", "Optical vibrations at Γ, without the longitudinal shift, run from 17 to 186 cm⁻¹, and number 21. The lowest optical vibration's kinetic energy is 82% Hg and 18% Se, and the highest one's 86% Se and 13% Cd. With the field that a long polar wave brings, the highest frequency in any direction is 192 cm⁻¹, and that vibration's kinetic energy is 64% Se and 35% Cd.", "The lowest frequency is too near zero to tell whether the crystal would distort, since for such a vibration a real one under 20 cm⁻¹ can't be told from an imaginary one.", "Spin–orbit coupling more than halves the gap in r²SCAN+rVV10, so these values, which leave it out, may be far off.", "The remaining notes are on the crystal's structure and ground state.", "In r²SCAN+rVV10, a gap as narrow as this crystal's is often half the real one, or less."]}, "run_times": {"this_property": ["r²SCAN+rVV10 finite-difference Γ-point phonons with their ground state (8 atoms, 200 k-points): 4.2 min on 16 vCPUs (AMD EPYC).", "r²SCAN DFPT permittivity and Born charges with their ground state (8 atoms, 200 k-points, 1,080-point k-mesh for the density and further k-points of its own for the field's response): 1.9 min on 16 vCPUs (AMD EPYC).", "Together these used 97 vCPU-minutes."]}}